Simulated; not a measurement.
{"formula": "Al3.778In0.222C3", "space_group": "R-3m", "property": "random alloy", "of": {"alloy": "(Al1-xInx)4C3", "x": 0.056}, "method": {"name": "r²SCAN on a special quasirandom cell of 126 atoms, at 0 K and without the entropy of mixing; the gap is HSE06's without spin–orbit coupling, self-consistent on one k-point, plus what a dense mesh adds in the end members, and with degenerate band edges averaged", "program": "The DFT code, and icet 4.0 for the arrangement", "known_error": "In our tests on 150 semiconductors to which it gave 1 to 4 eV, HSE06 missed the measured gap by 0.3 eV on average, and was up to about 1 eV too narrow in ionic ones."}, "notes": ["In our tests two codes' mixing energies differed by up to 1.3 meV per atom, which here would be 0.04 eV in the interaction parameter.", "The cell holds only 4 In atoms, so it is a rough stand-in for a random alloy.", "The distances are means over each shared site's 4 nearest atoms.", "In is spread evenly over 2 kinds of site, though real atoms may prefer one.", "Coordinates of k are in the reciprocal axes of the conventional cell."], "values": {"band_gap_eV": 2.1, "band_gap_with_spin_orbit_eV": 2.1, "gap_type": "indirect", "valence_top_at": "Γ", "conduction_bottom_at": "zone-boundary point k = (0.5, 0, 0.5)", "least_direct_gap_at_the_points_calculated_eV": 2.9, "gaps_to_the_conduction_edge_at_other_points_eV": {"zone-boundary point k = (0, 0.5, 1)": 2.17}, "bowing_at_this_x_eV": null, "end_members_gaps_in_this_structure_eV": {"Al4C3": 2.15}, "mixing_energy_meV_per_atom": 23.9, "interaction_parameter_eV_per_shared_site": 0.797, "formation_energy_eV_per_atom": -0.134, "density_g_per_cm3": 3.3, "volume_Å3_per_atom": 11.74, "volume_above_vegards_law_percent": 0.1, "mean_nearest_neighbour_distances_Å": {"Al–C": 2.07, "In–C": 2.23}}, "structure": {"cell": {"a": 3.361, "c": 25.206}, "sites": [[{"Al": 0.944, "In": 0.056}, "6c", 0, 0, 0.1299], [{"Al": 0.944, "In": 0.056}, "6c", 0, 0, 0.2935], ["C", "3a", 0, 0, 0], ["C", "6c", 0, 0, 0.2169]], "relaxed_in": "r²SCAN", "starting_structure": "one between the relaxed Al4C3 and In4C3, both begun in the structure of Al4C3, which is a measured one from the Crystallography Open Database"}, "ground_state": {"method": "r²SCAN", "program": "dft", "energy_above_hull_meV_per_atom": 74}, "notes_on_the_results": {"notes": ["The bowing has no value, since In4C3 has no gap in this structure.", "Among measured and predicted phases the hull is of Al4C3 (R-3m), In and C, and lies 50 meV per atom below the end members in this structure, from which the mixing energy is taken.", "The structure is the supercell's average, in Al4C3's symmetry, and the atoms lie up to 0.23 Å from its sites. A learned potential took the relaxation's first steps, and DFT finished it.", "The formation energy is relative to fcc Al, tetragonal In and graphite."]}, "run_times": {"this_property": ["r²SCAN single point, 2 runs (7 atoms): 3 s (121 k-points, spin-polarised) and 3 s (578 k-points) on 4 vCPUs (AMD EPYC).", "r²SCAN relaxation (7 atoms, 121 k-points, 5 steps): 3 s on 4 vCPUs (AMD EPYC).", "r²SCAN single point with band energies, 2 runs (7 atoms, 121 k-points): 3 s (bands at 95 k-points) and 9 s (bands at 22 k-points) on 4 vCPUs.", "The learned potential PET-MAD, first guess at the structure, which DFT may not use (7 atoms): 16 s on 4 vCPUs (AMD EPYC).", "r²SCAN single point, 6 runs (7 atoms): from 5 s (338 k-points, light settings) to 12 s (784 k-points) on 4 vCPUs (AMD EPYC), summing to 47 s.", "r²SCAN relaxation, 2 runs: 7 s (7 atoms, 432 k-points, 5 steps) and 42 s (126 atoms, 2×2×2 k-mesh, 4 steps) on 16 vCPUs (AMD EPYC).", "r²SCAN single point with band energies, 3 runs (7 atoms): from 4 s (18 k-points, bands at 4 k-points) to 15 s (432 k-points, bands at 208 k-points) on 4 vCPUs (AMD EPYC), summing to 28 s.", "r²SCAN single point with band energies, 2 runs: 9 s (7 atoms, 432 k-points, bands at 713 k-points) and 20 s (126 atoms, 1 k-point, bands at 8 k-points) on 16 vCPUs (AMD EPYC).", "The learned potential PET-MAD, relaxations of the shaken end members, with the choice of their supercell (126 atoms): 67 s on 4 vCPUs (AMD EPYC).", "HSE06 single point with band energies, 3 runs (7 atoms, bands at 4 k-points): from 9 s (121 k-points) to 22 s (128 k-points) on 16 vCPUs (AMD EPYC), summing to 41 s.", "icet and the learned potential PET-MAD, search for a special quasirandom structure, and its relaxation to start DFT from (126 atoms): 35 s on 4 vCPUs (Intel Xeon).", "r²SCAN+SOC single point with band energies (7 atoms, 18 k-points, bands at 4 k-points): 6 s on 4 vCPUs (AMD EPYC).", "r²SCAN+SOC single point with band energies (126 atoms, 1 k-point, bands at 2 k-points): 40 s on 16 vCPUs (AMD EPYC).", "HSE06 single point with unfolded bands (126 atoms, 1 k-point, bands at 4 k-points): 10 min on 16 vCPUs (AMD EPYC).", "Together these used 3.7 vCPU-hours.", "Its runs, timed or not, include those on its pure end members."]}}